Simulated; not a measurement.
{"formula": "MoO2IBr", "space_group": "Cc", "property": "band gap", "method": {"name": "HSE06, without phonons or spin–orbit coupling, but for the values that name the coupling", "program": "dft", "known_error": "We have no test on such crystals, and in our tests on other compounds of early transition metals HSE06 was usually wider than the measured gap, mostly an edge of absorption, by 0.4 to 1.0 eV."}, "notes": ["HSE06's band edges were sought on its k-mesh, at points where the ground state's bands lie at or near their edges, and where its own levels pointed to a narrower gap. So a place that symmetry doesn't fix is usually taken from those bands, and is only rough.", "The change that spin–orbit coupling makes to the gap is from HSE06 made self-consistent with it.", "Coordinates of k are in the reciprocal axes of the conventional cell."], "values": {"band_gap_eV": 0.86, "gap_type": "indirect", "valence_top_at": "Γ", "conduction_bottom_at": "near k = (0.09, 0, −0.22)", "least_direct_gap_eV": 1.01, "least_direct_gap_at": "Γ", "band_gap_with_spin_orbit_eV": 0.74, "least_direct_gap_with_spin_orbit_eV": 0.88}, "structure": {"cell": {"a": 16.358, "b": 4.004, "c": 7.36, "beta": 102.98}, "sites": [["Mo", "4a", 0, 0.0895, 0], ["O", "4a", 0.0011, 0.4846, 0.5005], ["O", "4a", 0.0008, 0.0001, 0.2503], ["I", "4a", 0.1681, -0.0049, 0.5838], ["Br", "4a", 0.3461, 0.4982, 0.923]], "relaxed_in": "r²SCAN+rVV10", "starting_structure": "a calculated one from the Open Quantum Materials Database"}, "ground_state": {"method": "r²SCAN+rVV10", "program": "dft", "energy_above_hull_meV_per_atom": 23, "band_gap_eV": 0.56, "band_gap_with_spin_orbit_eV": 0.46, "magnetic_order": "none"}, "notes_on_the_results": {"notes": ["At their nearest, the two edges' k-points lie 0.18 Å⁻¹ apart."]}, "run_times": {"this_property": ["HSE06 single point with band energies, 2 runs (10 atoms): 6 s (16 k-points, bands at 2 k-points) and 52 s (80 k-points, bands at 5 k-points) on 16 vCPUs.", "HSE06 single point (10 atoms, 80 k-points): 31 s on 16 vCPUs (Intel Xeon).", "HSE06+SOC single point with band energies (10 atoms, 16 k-points, bands at 2 k-points): 2.3 min on 16 vCPUs (Intel Xeon).", "Together these used 61 vCPU-minutes."]}}